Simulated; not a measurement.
{"material": "amorphous Si₈₁K₁₃Ti₆ oxide", "family": "silicate glasses and oxynitrides", "design": {"base": "Si", "second": "Ti", "second_percent": 6, "third": "K", "third_percent": 13, "fourth": null, "fourth_percent": 0, "nitrogen": 0}, "nominal_atomic_percent": {"K": 4.63, "O": 64.35, "Si": 28.88, "Ti": 2.14}, "method": "The learned potential PET-MAD-S 1.6 cooled 6 melts of about 100 atoms (starting temperature 4100 to 4500 K) at 90 to 98 K/ps, with its pressure corrected to DFT's, to 45% of their starting temperature, and then to 300 K in a few ps. r²SCAN+rVV10 then relaxed each glass's atoms and volume at 0 K. Springs kept the hot anions from pairing. So fast a quench leaves more disorder than a real glass has, and the composition may really crystallise or unmix. VASP then calculated the cells in r²SCAN+rVV10 at one k-point, without spin. A cell counts as relaxed if no force is over 0.15 eV/Å. A learned potential proposes how the ions follow a strain or a field, and directions in which it slides are pinned. That can leave one cell's modulus a fifth too high. The moduli are Voigt's averages, an upper bound. Neighbours are counted within 1.32 times the cation's usual distance to its three nearest anions, and their means are over the cations. The mean bond length averages each kind of bond's median. The formation energy is from the elements' crystals and molecules, whose runs had their own cutoff and k-meshes, with no correction. The electrons' responses are plain r²SCAN's. The spectrum is of independent electrons on a finer mesh, with the empty bands raised by HSE06's shift. Tauc's line is fitted where α is 30,000 to 200,000 per cm, and no gap is given where it ends well below the cells' lowest transitions. The index is at 633 nm, from ε∞ in a finite field, with that spectrum's dispersion.", "check_against_measurements": {"summary": "Against measurements on dense films and bulk glasses of oxides and oxynitrides, this method's mean error, and its root-mean-square error in a change, were: density 1% low and 5% (45 cases); Young's modulus 18% low and 21% (29 cases); index 1% high and 3% (34 cases); dielectric constant κ 3% low and 37% (76 cases); Tauc gap 13% low and 23% (31 cases, and 1 with no value). Over amorphous materials of all sorts, they were 1% high and 2% for 50 bond lengths, and 1% high and 13% for 53 coordination numbers. No formation energy or thermal conductivity was compared.", "properties": {"density": {"bar": "met", "least_change_taken_as_resolved": "12%"}, "Young's modulus": {"bar": "missed, with an error in a change of 21% (23% among films), against a bar of 11% and 64% for predicting no change", "least_change_taken_as_resolved": "26%"}, "refractive index": {"bar": "missed, with an error in a change of 4.1% among films, against a bar of 3.5% and 19% for predicting no change", "least_change_taken_as_resolved": "7%"}, "dielectric constant κ": {"bar": "missed, with an error in a change of 37% (45% among films), against a bar of 15% and 90% for predicting no change", "least_change_taken_as_resolved": "57%"}, "Tauc gap": {"bar": "missed, with an error in a change of 23%, against a bar of 9% and 39% for predicting no change", "least_change_taken_as_resolved": "26%"}, "mean bond length": {"bar": "missed, with an error in a change of 2.7% among films, against a bar of 2% and 22% for predicting no change", "least_change_taken_as_resolved": "4%"}, "mean coordination number": {"bar": "missed, with an error in a change of 13% (15% among films), against a bar of 10% and 69% for predicting no change", "least_change_taken_as_resolved": "17%"}}}, "density_g_per_cm3": {"mean": 2.316, "standard_error": 0.041, "cells": 6}, "youngs_modulus_gpa": {"mean": 57.359, "standard_error": 3.985, "cells": 6}, "refractive_index": {"mean": 1.493, "standard_error": 0.011, "cells": 4}, "static_dielectric_constant": {"mean": 5.033, "standard_error": 0.234, "cells": 4}, "mean_coordination": {"mean": 4.467, "standard_error": 0.044, "cells": 6}, "mean_bond_length_angstrom": {"mean": 1.923, "standard_error": 0.017, "cells": 6}, "formation_energy_ev_per_atom": {"mean": -2.958, "standard_error": 0.009, "cells": 6}, "reuss_lower_bound_on_youngs_modulus_gpa": 49.412, "neighbours": {"K": {"O": {"number": 7.179, "median_distance_angstrom": 2.992}}, "O": {"K": {"number": 0.521, "median_distance_angstrom": 2.992}, "Si": {"number": 1.811, "median_distance_angstrom": 1.623}, "Ti": {"number": 0.145, "median_distance_angstrom": 1.84}}, "Si": {"O": {"number": 4.04, "median_distance_angstrom": 1.623}}, "Ti": {"O": {"number": 4.308, "median_distance_angstrom": 1.84}}}, "notes_on_the_results": {"remarks": ["HSE06's highest filled and lowest empty levels at Γ, which may be a defect's, lie 4.84, 4.18, 5.78, 4.27 eV apart in the cells. It puts the six levels on each side of the gap 1.31 eV further apart, on average, than r²SCAN does.", "No Tauc gap is given, since the fitted line ends below the cells' lowest transitions.", "The cells' own indices are 1.480, 1.502, 1.471, 1.518, and those cells' mean density is 2.262 g/cm³."]}, "run_times": ["melt and quench on the learned potential PET-MAD-S 1.6 (with VASP's single points, to correct its pressure), 6 runs (99 to 102 atoms): 6,884 to 8,413 s each on 4 vCPUs (AMD EPYC).", "r²SCAN+rVV10 relaxation in VASP, 6 runs (99 to 102 atoms): 276 to 1,702 s each on 16 vCPUs (AMD EPYC, Intel Xeon).", "r²SCAN response to a field in VASP, 4 runs (99 to 102 atoms): 1,676 to 3,079 s each on 16 vCPUs (AMD EPYC).", "r²SCAN+rVV10 force constants in VASP, 4 runs (99 to 102 atoms): 625 to 1,249 s each on 16 vCPUs (AMD EPYC, Intel Xeon).", "r²SCAN+rVV10 elastic constants in VASP, 6 runs (99 to 102 atoms): 979 to 2,275 s each on 16 vCPUs (AMD EPYC, Intel Xeon).", "HSE06 levels in VASP, 4 runs (99 to 102 atoms): 159 to 262 s each on 16 vCPUs (AMD EPYC).", "r²SCAN optical spectrum in VASP, 4 runs (99 to 102 atoms): 933 to 1,387 s each on 16 vCPUs (AMD EPYC).", "r²SCAN response to a field in VASP (again, by damped steps, as the Born charges had missed their sum rule) (99 atoms): 2,478 s on 16 vCPUs (AMD EPYC)."]}